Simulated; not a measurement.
{"material": "amorphous SiO₂/largely crystalline HfO₂ with an oxide layer of 50% Bi and 50% Sn, at 3.6×10¹⁴ cations/cm²", "family": "thinner and thicker dipole layers between amorphous silica and largely crystalline hafnia", "design": {"dopant": "Bi", "codopant": "Sn", "share": 50, "cations": 4}, "added_cations_1e14_per_cm2": {"Bi": 1.81, "Sn": 1.81}, "method": "Learned potentials made this structure. NEP89 quenched the two films, and PET-MAD relaxed them, and then, with every mass set to 25 u, melted the middle of the stack at 5000 K, held it at 3200 K for 4.5 ps, cooled it to 1400 K in 9 ps and then to 100 K, and relaxed it. r²SCAN at 500 eV (PAW, Γ point, dipole correction) then relaxed it for up to 12 steps, towards 0.12 eV/Å. Atoms tagged 0 stayed where the potentials put them, and those tagged 2 moved as one body. The undoped stacks' and crystalline oxides' values were calculated beforehand in the DFT code, with the same PAW files. A threshold shift is the vacuum step of a blank, which is the same stack with a layer of HfO₂, less this stack's. The blank's layer has as many cations as this one. What HSE06 adds to the blank is taken from a blank with eight. No cell was tested for whether bonds still join the silica to the hafnia.", "check_against_measurements": "At this dose the method failed its check. With La, Al and Y, mean shifts from the blank were 0.165 V off, where predicting no shift gives 0.166, though the three came out in the measured order. From the stack with no layer, which wasn't the check's zero, they were 0.05 V off. The measured values were interpolated or scaled from other doses, and the other elements and quantities are unchecked at this one. No measured shift was compared for Bi. No measured shift was compared for Sn.", "limits": "There is no silicon channel, gate metal or fixed charge, and the layer was put at the interface by hand. The potentials have no explicit long-range electrostatics. PET-MAD's energies favour large dipoles more than r²SCAN's do, so it probably exaggerates differences between layers. The slab's free faces can set its gap. The melt's height is fixed by an assumed volume for each oxide, which the added thickness mostly repeats.", "note": "This is one small glass. Its step scatters from glass to glass by 0.6 to 1.2 V, depending on the layer, so only the mean of many is a prediction. A state's shares are as the DFT code divides it among the atoms, and another division would give other shares.", "zero_of_the_shifts": "The blank only adds HfO₂ to HfO₂, which should shift nothing, yet its vacuum step lies 0.21 ± 0.05 V from that of the stack with no layer, for an unknown cause. So the zero of these shifts is unsure by about that much, and those from the blank were mostly more negative than the measured ones. This layer's mean shift is negative from the blank and positive from the stack with no layer, so the calculation doesn't show which way it moves a threshold.", "threshold_shift_of_all_cells_V": {"mean": -0.192, "standard_error": 0.061, "cells": 123, "mean_from_the_stack_with_no_layer": 0.01}, "r2SCAN": {"vacuum_step_hafnia_less_silica_eV": -0.456, "slab_gap_eV": 3.305, "highest_filled_state_shares": {"O": 0.93, "Si": 0.0, "Hf": 0.04, "Bi": 0.03, "Sn": 0.0}, "lowest_empty_state_shares": {"O": 0.54, "Si": 0.02, "Hf": 0.13, "Bi": 0.02, "Sn": 0.29}, "threshold_shift_V": -0.732, "largest_force_left_eV_per_angstrom": 0.396, "dopants": {"Bi": {"effective_coordination_number": 4.6, "oxygen_bond_angstrom": 2.278, "share_of_its_oxygens_on_Si": 0.25, "share_of_its_oxygens_on_Hf": 0.75}, "Sn": {"effective_coordination_number": 5.59, "oxygen_bond_angstrom": 2.088, "share_of_its_oxygens_on_Si": 0.36, "share_of_its_oxygens_on_Hf": 0.64}}, "Si_O_Si_bridges": 42, "oxygens_on_one_Si": 12, "O_O_bonds": 0}, "structure_from_the_learned_potentials": {"cell_angstrom": [10.5, 10.5, 28.0], "elements": "O O O O O O Si O O O O O Si Si O O Si O O Si O O Si Si O O O Si O Si Si O O O O O Si O O O Si O O Si Si Si O Si Si Si Si Si O O Si Si O O O O O Si O O Si O O O O O O O Hf O Hf Hf O Hf Hf Hf O Hf O O O O O O O Hf Hf O Hf Hf O O O O Hf O O O Hf O O O O Hf O O O O O Hf O O O Hf Hf Hf O Hf O O O Hf Hf O O O O O O O O O O Hf Hf O O O Hf O O O Bi O O Sn O Sn Bi O O", "tags": "11011101000011110100001111110101011001101010001011111001111110011000000121112121222212212121211121221121211211122111211112222122112212222121112211111111111", "positions_angstrom": [[8.82, 3.02, 11.569], [2.837, 0.824, 12.812], [5.738, 10.232, 6.274], [3.797, 3.814, 12.245], [4.525, 2.169, 10.141], [3.702, 10.26, 10.63], [6.43, 6.566, 7.502], [2.01, 5.768, 11.811], [1.25, 0.537, 7.387], [0.655, 1.933, 5.266], [3.642, 8.702, 6.712], [6.142, 5.999, 9.023], [6.929, 0.503, 12.838], [4.802, 6.289, 9.867], [10.048, 1.351, 9.068], [3.71, 8.703, 12.746], [0.728, 7.141, 7.903], [2.152, 1.706, 9.517], [9.621, 7.134, 5.356], [8.644, 1.46, 8.241], [10.139, 5.967, 7.66], [3.02, 0.403, 5.594], [4.696, 3.58, 10.905], [4.979, 10.231, 16.638], [0.727, 6.719, 14.435], [7.323, 0.954, 11.325], [10.499, 4.765, 10.65], [2.926, 5.022, 12.959], [0.461, 9.756, 5.161], [4.66, 7.374, 12.818], [0.999, 1.764, 8.423], [4.182, 4.793, 9.953], [2.16, 6.698, 7.25], [0.9, 7.082, 9.58], [6.301, 3.525, 11.199], [4.944, 6.432, 6.787], [1.363, 0.512, 5.77], [7.716, 2.422, 9.19], [2.776, 2.023, 17.091], [7.773, 0.113, 8.015], [3.614, 0.978, 9.575], [8.379, 9.39, 5.844], [5.898, 9.754, 17.941], [7.14, 9.61, 6.901], [4.124, 10.233, 6.651], [3.674, 7.267, 7.422], [5.354, 0.162, 12.756], [10.28, 2.947, 6.251], [0.682, 6.222, 10.955], [9.924, 6.336, 13.567], [1.342, 1.413, 13.05], [7.508, 2.489, 10.799], [5.326, 9.178, 15.472], [0.056, 8.493, 7.307], [9.87, 8.713, 5.854], [3.902, 10.223, 12.242], [0.318, 4.185, 16.687], [10.171, 6.955, 12.044], [7.17, 1.774, 13.777], [2.322, 4.34, 14.321], [0.9, 2.744, 12.2], [9.252, 5.818, 6.304], [8.962, 2.128, 6.789], [5.016, 6.908, 11.309], [10.171, 3.78, 11.895], [9.746, 4.379, 5.66], [3.961, 7.389, 9.018], [6.796, 8.162, 7.565], [7.65, 5.815, 6.709], [4.055, 0.388, 8.145], [0.745, 3.134, 7.567], [0.199, 0.319, 12.873], [5.168, 6.712, 21.309], [10.073, 6.751, 17.09], [6.685, 2.699, 15.415], [10.216, 2.787, 15.419], [5.167, 2.828, 22.782], [7.067, 8.266, 18.684], [3.417, 4.124, 22.412], [1.673, 0.401, 17.705], [1.668, 2.829, 22.785], [6.919, 9.375, 22.41], [10.418, 0.345, 21.024], [6.917, 2.874, 20.828], [8.626, 6.9, 14.383], [5.17, 8.08, 22.78], [5.167, 0.021, 22.834], [8.491, 3.886, 15.474], [3.415, 2.874, 20.827], [3.443, 2.912, 15.397], [3.418, 9.375, 22.41], [10.47, 1.794, 17.284], [6.915, 4.124, 22.412], [0.069, 3.257, 18.771], [3.642, 7.033, 17.129], [8.75, 4.22, 18.544], [3.418, 0.346, 21.02], [1.458, 1.921, 14.634], [8.665, 6.711, 21.31], [10.421, 8.125, 20.824], [1.663, 9.461, 19.068], [8.636, 1.702, 19.197], [10.418, 9.372, 22.411], [1.632, 1.686, 19.258], [3.419, 5.597, 21.023], [0.13, 9.687, 17.089], [5.152, 1.862, 19.15], [1.667, 6.71, 21.308], [5.123, 3.599, 14.724], [9.267, 1.015, 15.331], [6.598, 4.274, 17.053], [8.668, 8.079, 22.781], [8.667, 0.021, 22.839], [6.856, 2.931, 18.735], [7.767, 9.714, 13.472], [1.739, 4.244, 18.965], [10.418, 2.872, 20.83], [8.806, 0.41, 17.421], [10.381, 8.159, 18.656], [3.408, 3.159, 18.733], [8.122, 9.261, 16.256], [5.169, 1.461, 21.309], [3.419, 8.124, 20.825], [1.667, 5.27, 22.835], [5.167, 5.27, 22.837], [5.106, 5.683, 17.55], [1.667, 1.461, 21.312], [8.669, 2.83, 22.785], [8.633, 6.983, 19.18], [6.916, 6.862, 16.929], [8.664, 5.27, 22.838], [6.916, 5.597, 21.022], [1.646, 7.019, 19.072], [6.921, 8.125, 20.824], [1.667, 8.079, 22.779], [6.92, 0.349, 21.022], [1.668, 0.02, 22.837], [3.267, 8.199, 18.702], [10.416, 4.124, 22.414], [4.985, 1.256, 15.952], [5.229, 7.173, 19.127], [3.685, 4.311, 16.876], [8.669, 1.462, 21.313], [10.415, 5.597, 21.024], [8.706, 9.483, 18.872], [7.274, 1.719, 17.112], [1.55, 5.959, 16.249], [3.447, 9.873, 17.261], [3.819, 6.219, 13.565], [8.498, 5.422, 16.957], [5.068, 4.423, 19.073], [7.01, 8.228, 14.984], [9.79, 9.663, 14.415], [6.079, 7.416, 13.522], [9.964, 4.659, 13.297]]}, "structure_after_r2SCAN": {"cell_angstrom": [10.5, 10.5, 28.0], "elements": "O O O O O O Si O O O O O Si Si O O Si O O Si O O Si Si O O O Si O Si Si O O O O O Si O O O Si O O Si Si Si O Si Si Si Si Si O O Si Si O O O O O Si O O Si O O O O O O O Hf O Hf Hf O Hf Hf Hf O Hf O O O O O O O Hf Hf O Hf Hf O O O O Hf O O O Hf O O O O Hf O O O O O Hf O O O Hf Hf Hf O Hf O O O Hf Hf O O O O O O O O O O Hf Hf O O O Hf O O O Bi O O Sn O Sn Bi O O", "tags": "11011101000011110100001111110101011001101010001011111001111110011000000121112121222212212121211121221121211211122111211112222122112212222121112211111111111", "positions_angstrom": [[8.82, 3.178, 11.532], [3.117, 0.968, 12.785], [5.738, 10.232, 6.274], [3.735, 3.84, 12.157], [4.527, 2.148, 10.133], [3.555, 10.234, 10.573], [6.43, 6.566, 7.502], [2.092, 5.929, 11.687], [1.25, 0.537, 7.387], [0.655, 1.933, 5.266], [3.642, 8.702, 6.712], [6.142, 5.999, 9.023], [6.98, 0.509, 12.654], [4.816, 6.305, 9.878], [10.049, 1.34, 9.068], [3.702, 8.717, 12.71], [0.728, 7.141, 7.903], [2.15, 1.755, 9.508], [9.621, 7.134, 5.356], [8.644, 1.46, 8.241], [10.139, 5.967, 7.66], [3.02, 0.403, 5.594], [4.693, 3.583, 10.859], [4.872, 10.784, 16.331], [0.878, 6.944, 14.237], [7.514, 1.008, 11.208], [10.713, 4.67, 10.604], [2.915, 5.118, 12.829], [0.461, 9.756, 5.161], [4.694, 7.419, 12.814], [0.999, 1.764, 8.423], [4.188, 4.807, 9.914], [2.16, 6.698, 7.25], [0.885, 7.115, 9.546], [6.298, 3.535, 11.148], [4.944, 6.432, 6.787], [1.363, 0.512, 5.77], [7.749, 2.502, 9.131], [2.98, 2.63, 16.927], [7.773, 0.113, 8.015], [3.584, 0.981, 9.562], [8.379, 9.39, 5.844], [5.556, 10.228, 17.73], [7.14, 9.61, 6.901], [4.124, 10.233, 6.651], [3.674, 7.267, 7.422], [5.504, -0.03, 12.344], [10.28, 2.947, 6.251], [0.708, 6.221, 10.882], [10.081, 6.399, 13.498], [1.587, 1.337, 13.196], [7.552, 2.566, 10.74], [5.252, 9.804, 15.115], [0.056, 8.493, 7.307], [9.87, 8.713, 5.854], [3.952, 10.206, 12.146], [0.177, 4.836, 16.202], [10.122, 6.892, 11.922], [6.988, 1.787, 13.594], [2.188, 4.4, 14.104], [0.771, 2.586, 12.406], [9.252, 5.818, 6.304], [8.962, 2.128, 6.789], [5.11, 6.925, 11.317], [10.254, 3.749, 11.848], [9.746, 4.379, 5.66], [3.961, 7.389, 9.018], [6.796, 8.162, 7.565], [7.65, 5.815, 6.709], [4.055, 0.388, 8.145], [0.745, 3.134, 7.567], [0.702, 0.016, 13.054], [5.255, 7.493, 20.986], [10.196, 7.403, 16.856], [6.778, 3.041, 15.057], [10.424, 3.248, 14.968], [5.254, 3.609, 22.459], [7.174, 8.961, 18.316], [3.504, 4.905, 22.089], [1.706, 1.112, 17.363], [1.755, 3.61, 22.462], [7.006, 10.156, 22.087], [10.505, 1.126, 20.701], [7.004, 3.655, 20.505], [8.756, 6.728, 14.424], [5.257, 8.861, 22.457], [5.254, 0.801, 22.511], [8.581, 3.986, 15.1], [3.502, 3.654, 20.504], [3.627, 3.365, 15.185], [3.504, 10.155, 22.087], [10.541, 2.46, 16.965], [7.002, 4.905, 22.089], [0.064, 3.952, 18.428], [3.75, 7.68, 16.843], [8.802, 4.962, 18.128], [3.504, 1.127, 20.697], [1.696, 1.915, 14.733], [8.752, 7.491, 20.987], [10.508, 8.906, 20.501], [1.751, 10.207, 18.737], [8.77, 2.49, 18.864], [10.505, 10.153, 22.088], [1.676, 2.452, 18.939], [3.506, 6.378, 20.7], [0.153, 10.299, 16.763], [5.224, 2.586, 18.839], [1.754, 7.491, 20.985], [5.267, 4.023, 14.391], [9.407, 1.412, 14.996], [6.73, 4.906, 16.618], [8.755, 8.86, 22.458], [8.754, 0.802, 22.516], [6.921, 3.673, 18.391], [7.848, 9.8, 13.374], [1.757, 4.99, 18.374], [10.505, 3.653, 20.507], [8.864, 1.135, 17.179], [10.464, 8.85, 18.374], [3.508, 3.869, 18.436], [7.934, 9.817, 16.294], [5.256, 2.242, 20.986], [3.506, 8.904, 20.502], [1.754, 6.051, 22.512], [5.254, 6.051, 22.514], [5.235, 6.335, 17.204], [1.754, 2.241, 20.989], [8.756, 3.61, 22.462], [8.719, 7.761, 18.89], [6.967, 7.479, 16.616], [8.751, 6.051, 22.515], [7.003, 6.377, 20.699], [1.768, 7.762, 18.747], [7.008, 8.906, 20.502], [1.754, 8.86, 22.456], [7.007, 1.129, 20.699], [1.755, 0.801, 22.514], [3.437, 8.958, 18.351], [10.503, 4.905, 22.091], [5.012, 1.785, 15.694], [5.351, 7.812, 18.821], [3.86, 4.904, 16.538], [8.756, 2.243, 20.99], [10.502, 6.378, 20.701], [8.771, 10.268, 18.626], [7.241, 2.253, 16.894], [1.637, 6.488, 16.307], [3.301, 10.457, 16.749], [3.847, 6.238, 13.505], [8.641, 5.893, 16.324], [5.227, 5.102, 18.735], [6.873, 8.768, 14.905], [9.931, 9.843, 14.593], [6.037, 7.55, 13.667], [10.166, 4.7, 13.221]]}, "run_times": ["melt and quench of 2 cells with the learned potential PET-MAD, 64 runs (155 atoms): 1,879 to 5,284 s each on 4 vCPUs (AMD EPYC, Intel Xeon).", "r²SCAN relaxation, 128 runs (155 atoms): 81 to 1,087 s each on 16 vCPUs (AMD EPYC, Intel Xeon).", "HSE06 single point, 4 runs (155 atoms): 502 to 830 s each on 16 vCPUs (AMD EPYC, Intel Xeon)."]}